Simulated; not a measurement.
{"formula": "Sb2Te3", "space_group": "R-3m", "property": "an insulator's onset of absorption, refractive index and limiting solar efficiency", "method": {"name": "an absorption spectrum, starting from the crystal as relaxed in r²SCAN+rVV10", "program": "dft", "settings": {"gap": "own", "wavelength": 589, "thickness": 500}, "run_in": "r²SCAN+rVV10", "by_quantity": ["optical gap: r²SCAN+rVV10 with independent particles and r²SCAN+rVV10's gap, where absorption reaches 1 per μm", "birefringence: r²SCAN+rVV10 with independent particles and r²SCAN+rVV10's gap, at long wavelengths; in size", "electronic permittivity: r²SCAN+rVV10 with independent particles and r²SCAN+rVV10's gap; a mean over directions", "refractive index: r²SCAN+rVV10 with independent particles and r²SCAN+rVV10's gap, at long wavelengths; a mean over directions"], "in_general": "Direct transitions are summed as independent particles, usually on r²SCAN's bands, and all are moved by one shift, to the chosen method's least direct gap. Excitons, local fields, phonons and spin–orbit coupling are left out. Abbe numbers are typically a quarter too high, and absorption near the edge is often only half the measured. The DFT code gives the shifted dielectric function and the gap's transitions, from few k-points, since it interpolates by k·p theory. Our own scripts work out the absorption, indices, Kane energy and a film's limiting efficiency under NREL's ASTM G173 spectrum."}, "structure": {"cell": {"a": 4.284, "c": 31}, "sites": [["Sb", "6c", 0, 0, 0.3971], ["Te", "3a", 0, 0, 0], ["Te", "6c", 0, 0, 0.2148]], "relaxed_in": "r²SCAN+rVV10", "starting_structure": "a measured one from the Crystallography Open Database"}, "values": {"photon_energy_at_which_absorption_reaches_1_per_μm_in_eV": 0.47, "height_of_the_onset_of_absorption_above_the_band_gap_in_eV": 0.18, "Kane_energy_of_the_transition_across_the_least_direct_gap_in_eV": 0.62, "spread_of_the_onset_of_absorption_between_polarisations_in_eV": 0.05, "absorption_coefficient_at_589_nm_in_per_μm": 117.58, "limiting_solar_efficiency_of_a_film_500_nm_thick_in_%": 4.5, "refractive_index_at_589_nm": 4.28, "refractive_index_at_589_nm_if_that_lies_below_the_direct_gap": null, "long-wave_refractive_index_by_independent_particles": 6.49, "electronic_permittivity_by_independent_particles": 42.09, "birefringence_at_589_nm": 1.123, "birefringence_at_589_nm_if_that_lies_below_the_direct_gap": null, "long-wave_birefringence_by_independent_particles": 0.656, "Abbe_number": null}, "notes_on_the_results": {"notes": ["Optical spectrum by independent particles, in the DFT code with r²SCAN+rVV10, without excitons, local fields, phonons or spin–orbit coupling. The least direct gap is the same as in r²SCAN+rVV10, 0.29 eV. That is also its band gap.", "The transition across r²SCAN+rVV10's least direct gap, at Γ, is weak: its Kane energy 2|p|²/m is 0.62 eV, as a mean over polarisations (0.00 across c and 1.8 along c). The first one at that point whose mean Kane energy is 1 eV or more lies 0.11 eV higher.", "Averaged over polarisations, absorption reaches 1 per μm (10⁴ cm⁻¹) at 0.47 eV, which is 0.18 eV above the band gap of 0.29 eV, and 10 per μm at 0.81 eV. At 589 nm (2.10 eV) it is 118 per μm.", "The polarisations' onsets lie close together: their spread, from where one reaches 1 per μm to where all do, is 0.05 eV.", "Up to 7 eV, the mean ε₂ has a peak of 64 at 1.8 eV.", "With the ions held, the mean permittivity is 42.09 in the static limit, for a long-wave index of 6.49 and a birefringence of 0.656. At 589 nm the mean refractive index is 4.28 (3.88 across c and 5.01 along c), with a birefringence of 1.123. That photon's energy lies above the direct gap, so the index there is the real part of a complex one, and can change fast with the wavelength. The mean index doesn't rise from 656 nm to 486, where it is 6.16 and 2.99, so it has no Abbe number.", "Sunlight (AM1.5G) offers 69.0 mA/cm² above the band gap of 0.29 eV, of which a film 500 nm thick on a mirror, with no reflection at its front, absorbs 66.6. With only the radiative loss of a perfect absorber with that gap, the film's efficiency would be 4.5%.", "Local fields would lower the index and the absorption most for light polarised perpendicular to its layers. If p, d or f levels of Sb and Te form a band edge, spin–orbit coupling mixes them, which can brighten a weak or forbidden transition, though not one that parity forbids."]}, "run_times": {"this_calculation": ["r²SCAN+rVV10 single point with independent-particle optics, 2 runs (5 atoms, 242 k-points): 13 s (1 k-point for the optics, 8 empty bands) and 2.8 min (29 empty bands) on 4 vCPUs (Intel Xeon)."]}}